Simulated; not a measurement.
{"formula": "C10H15CaNO9P2", "space_group": "P-1", "property": "effective masses", "method": {"name": "r²SCAN+rVV10 without spin–orbit coupling or phonons, as the bare bands' conductivity masses, averaged over each edge's carriers at 300 K", "program": "The DFT code and BoltzTraP2 26.3.1"}, "notes": ["A carrier's mass is the harmonic mean over directions.", "The distance to the next band is the least at one k-point, among the states within 0.1 eV of the edge.", "A density-of-states mass gives the effective density of states at 300 K, and can lie under the conductivity mass where a band isn't parabolic.", "Values are capped at 50 mₑ. A heavier mass is only rough, and the interpolation's noise can make it far too light.", "Coordinates of k are in the reciprocal axes of the conventional cell.", "The remaining notes are on the crystal's structure and ground state.", "The gap in r²SCAN+rVV10 is typically 20 to 30% too narrow, by our tests."], "caution": "Some of these results are doubtful; see the notes after them.", "values": {"electron_mass_mₑ": 5.7, "electron_masses_by_direction_mₑ": {"at 4° from b": 2.1, "at 8° from the normal to the bc plane": 15, "normal to the ab plane": "over 50"}, "electron_mass_within_layers_mₑ": 18, "electron_density_of_states_mass_mₑ": 5.7, "effective_density_of_conduction_states_at_300_K_per_cm3": 3.4e+20, "conduction_bottom_at": "zone-boundary point k = (0, 0.5, −0.5)", "distance_to_the_next_conduction_band_eV": 0.29, "hole_mass_mₑ": 23, "hole_masses_by_direction_mₑ": {"at 5° from the normal to the bc plane": 10, "at 9° from b": 35, "at 9° from the normal to the ab plane": "over 50"}, "hole_mass_within_layers_mₑ": 19, "hole_density_of_states_mass_mₑ": 11, "effective_density_of_valence_states_at_300_K_per_cm3": 8.8e+20, "valence_top_at": "Γ", "distance_to_the_next_valence_band_eV": 0.01}, "structure": {"cell": {"a": 6.956, "b": 7.912, "c": 13.991, "alpha": 99.38, "beta": 94.17, "gamma": 101.75}, "sites": [["Ca", "2i", 0.0899, 0.248, 0.3842], ["C", "2i", 0.0251, 0.7415, 0.953], ["C", "2i", 0.0265, 0.2061, 0.9539], ["C", "2i", 0.098, 0.7926, 0.1277], ["C", "2i", 0.1132, 0.2718, 0.135], ["C", "2i", 0.2054, 0.6934, 0.9423], ["C", "2i", 0.273, 0.7343, 0.1173], ["C", "2i", 0.3279, 0.6888, 0.0242], ["C", "2i", 0.3962, 0.7092, 0.2041], ["C", "2i", 0.4223, 0.1634, 0.6312], ["C", "2i", 0.43, 0.9726, 0.7586], ["P", "2i", 0.1742, 0.2043, 0.6426], ["P", "2i", 0.427, 0.7691, 0.6722], ["O", "2i", 0.038, 0.0468, 0.6657], ["O", "2i", 0.0586, 0.2764, 0.217], ["O", "2i", 0.1211, 0.2638, 0.5495], ["O", "2i", 0.1839, 0.5604, 0.4194], ["O", "2i", 0.1918, 0.3567, 0.7326], ["O", "2i", 0.2326, 0.7165, 0.6078], ["O", "2i", 0.2976, 0.2838, 0.1177], ["O", "2i", 0.3931, 0.1807, 0.3802], ["O", "2i", 0.4492, 0.6343, 0.7378], ["N", "2i", 0.4646, 0.8731, 0.2809], ["H", "2i", 0.0552, 0.8327, 0.1993], ["H", "2i", 0.0655, 0.6083, 0.4131], ["H", "2i", 0.1654, 0.1662, 0.946], ["H", "2i", 0.2456, 0.6552, 0.8698], ["H", "2i", 0.2875, 0.4713, 0.7292], ["H", "2i", 0.2301, 0.6081, 0.4888], ["H", "2i", 0.2827, 0.9904, 0.7726], ["H", "2i", 0.3134, 0.6122, 0.2418], ["H", "2i", 0.3427, 0.912, 0.3073], ["H", "2i", 0.4086, 0.0498, 0.5732], ["H", "2i", 0.3945, 0.3129, 0.1818], ["H", "2i", 0.4659, 0.6472, 0.0155], ["H", "2i", 0.4715, 0.3332, 0.8172], ["H", "2i", 0.4845, 0.724, 0.3908], ["H", "2i", 0.5152, 0.9708, 0.8269]], "relaxed_in": "r²SCAN+rVV10", "starting_structure": "a measured one from the Crystallography Open Database"}, "ground_state": {"method": "r²SCAN+rVV10", "program": "dft", "energy_above_hull_meV_per_atom": 156, "magnetic_order": "none"}, "notes_on_the_results": {"notes": ["Electrons, whose edge lies at the zone-boundary point k = (0, 0.5, −0.5): 2.15 mₑ at 4° from b, 15.2 at 8° from the normal to the bc plane and 1800 normal to the ab plane, with a harmonic mean of 5.65. Within the layers the mass runs from 9.87 mₑ at 13° from a to 95 at 9° from c, with a harmonic mean of 17.9, or 16.5 with the heavier counted as 50. Their density-of-states mass, with all bands and valleys, is 5.68 mₑ. At the edge's own wavevector, the next band lies 0.49 eV higher. Among the states within 0.1 eV of the edge, that vertical distance falls to about 0.29 eV.", "Holes, whose edge lies at Γ: 10.2 mₑ at 5° from the normal to the bc plane, 35.4 at 9° from b and 180 at 9° from the normal to the ab plane, with a harmonic mean of 22.8. Within the layers the mass runs from 10.5 mₑ along a to 120 at 4° from c, with a harmonic mean of 19.3, or 17.3 with the heavier counted as 50. Their density-of-states mass, with all bands and valleys, is 10.7 mₑ. At the edge's own wavevector, the next band lies 0.07 eV lower. Among the states within 0.1 eV of the edge, that vertical distance falls to about 0.01 eV.", "HSE06 puts the valence top at zone-boundary point k = (0.5, −0.5, 0), so the holes' masses may differ from these."], "on_the_method": {"known_error": "We have no test on bands as narrow as its electrons' and holes', whose masses depend strongly on the functional, and whose real carriers often hop as small polarons."}}, "run_times": {"this_property": ["r²SCAN+rVV10 single point with band energies, 4 runs (76 atoms, 18 k-points): from 31 s (bands at 46 k-points) to 2.1 min (bands at 320 k-points) on 16 vCPUs (AMD EPYC), summing to 5.9 min.", "BoltzTraP2, band interpolation and Boltzmann transport (76 atoms, 9 bands, 300 irreducible k-points): 3 s on 4 vCPUs (Intel Xeon).", "Together these used 94 vCPU-minutes."]}}